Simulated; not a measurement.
{"formula": "BaSe3", "space_group": "P-42_1m", "property": "refractive index and optical absorption", "method": {"name": "r²SCAN+rVV10 by independent particles, moved to HSE06's gap, without excitons, local fields, phonons or spin–orbit coupling", "program": "dft", "known_error": "In our tests on 54 crystals with direct gaps over 1.2 eV, it missed the refractive index measured below the gap by 3% on average, while Abbe numbers were about a quarter too high, and absorption near the edge was often only half the measured."}, "notes": ["Local fields, which are strong in a molecule or a molecular ion, would lower the index most along its bonds, and can halve the birefringence.", "The onsets share the error of HSE06's gap. In our tests on 150 semiconductors to which it gave 1 to 4 eV, HSE06 missed the measured gap by 0.3 eV on average, and was up to about 1 eV too narrow in ionic ones.", "The remaining notes are on the crystal's structure and ground state.", "The gap in r²SCAN+rVV10 is typically 20 to 30% too narrow, by our tests."], "caution": "Some of these results are doubtful; see the notes after them.", "structure": {"cell": {"a": 7.298, "c": 4.231}, "sites": [["Ba", "2a", 0, 0, 0], ["Se", "2c", 0, 0.5, 0.171], ["Se", "4e", 0.1916, 0.6916, 0.485]], "relaxed_in": "r²SCAN+rVV10", "starting_structure": "a measured one from the Crystallography Open Database"}, "values": {"refractive_index_at_long_wavelengths": 2.71, "electronic_permittivity": 7.35, "refractive_index_at_589_nm": 3.05, "refractive_index_at_589_nm_by_polarisation": {"across c": 3.1, "along c": 2.95}, "birefringence_at_long_wavelengths": 0.085, "birefringence_at_589_nm": 0.15, "abbe_number": null, "onset_of_direct_absorption_at_1_per_μm_eV": 2.16, "onset_above_band_gap_eV": 0.24, "onset_of_direct_absorption_at_10_per_μm_eV": 2.93, "direct_absorption_at_589_nm_per_μm": 0.7, "efficiency_of_an_ideal_solar_cell_0.5_μm_thick_by_direct_absorption_percent": 17.6}, "ground_state": {"method": "r²SCAN+rVV10", "program": "dft", "energy_above_hull_meV_per_atom": 0, "magnetic_order": "none"}, "notes_on_the_results": {"notes": ["Every transition is moved up by 0.60 eV, which makes the least direct gap 1.99 eV, as in HSE06. The band gap in HSE06 is 1.91 eV, and without phonons nothing is absorbed between the two.", "The transition across r²SCAN+rVV10's least direct gap, at Γ, is weak: its Kane energy 2|p|²/m is 0.35 eV, as a mean over polarisations (0.53 across c and 0.00 along c). That is summed over the 2 transitions within about 0.03 eV of the lowest. The first transition at that point whose mean Kane energy is 1 eV or more lies 1.56 eV higher.", "Some polarisation reaches 1 per μm at 2.11 eV, and at 2.44 eV all of them do, a spread of 0.33 eV. By axis, it is first reached at 2.11 eV across c and 2.44 eV along c.", "Up to 9 eV, the mean ε₂, smoothed, has peaks of 11 at 3.9 eV, 9.3 at 4.7 eV and 7.4 at 7.4 eV.", "Light of 589 nm lies above the direct gap, so the index there is the real part of a complex one, which we haven't tested and which can change fast with the wavelength. The mean index rises by 0.3128 from 656 to 486 nm, for an Abbe number of 6.6, which doesn't count, since the crystal absorbs at or near those wavelengths.", "Sunlight (AM1.5G) offers 16.6 mA/cm² above the band gap of 1.91 eV, of which a film 500 nm thick on a mirror, with no reflection at its front, absorbs 11.9. With only the radiative loss of a perfect absorber with that gap, a film's efficiency would be 17.6%.", "Spin–orbit coupling, which is left out, narrows the band gap by 0.06 eV, and may move the onsets by as much.", "The remaining notes are on the crystal's structure and ground state.", "Learned potentials relaxed some other structures of this formula and put them higher, and DFT didn't calculate them, so one may still be lower."]}, "run_times": {"this_property": ["HSE06 single point with band energies (8 atoms, 64 k-points, bands at 1 k-point): 1.8 min on 16 vCPUs (Intel Xeon).", "r²SCAN+rVV10 single point with independent-particle optics, 2 runs (8 atoms, 72 k-points): 13 s (1 k-point for the optics, 23 empty bands) and 2.6 min (51 empty bands) on 4 vCPUs (AMD EPYC).", "Together these used 40 vCPU-minutes."]}}